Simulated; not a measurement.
{"property": "adsorption energy", "adsorbate": "NMe3", "adsorbate_name": "trimethylamine", "adsorbate_formula": "C3H9N", "surface": "bare C54-TiSi₂(001)", "series": ["Adsorption of ammonia and the methylamines on bare C54-TiSi₂(001), changing the number of methyl groups", "Adsorption of NMe3 on bare silicides and aluminides, changing the compound"], "definition": "The energy of the slab with one adsorbate, less those of the relaxed clean slab and the free adsorbate, so that a negative one means binding. It has no zero-point, thermal or spin–orbit term.", "method": "Plane-wave PAW DFT, with a dipole correction and Gaussian smearing of 0.2 eV, extrapolated to none. r²SCAN+rVV10 relaxed the slabs at a cutoff of 570 eV with a shifted 2×2 mesh, and their energies are single points with a Γ-centred 3×3 mesh. rev-vdW-DF2, vdW-DF2 and optB88-vdW each relaxed the lowest structure and its references again, with no search of its own (so a looser form may be lower in it) and with the slab scaled to its own lattice, at 510 eV (570 for vdW-DF2 and optB88-vdW). The free adsorbate is in a box, at Γ with 0.01 eV of smearing, relaxed from a conformer that the learned potential OrbMol chose. The DFT code's cutoffs are the middle of a smooth edge, and its single points have its search for lower electronic states. The slab's runs have no spin.", "slab": "The slab was cut from the bulk crystal, with 4 atomic layers. The lowest 2 are held at the bulk's places. Its cell has 32 Ti and 64 Si, and one adsorbate on one side, which is 0.64 per nm².", "search": "The learned potential PET-MAD with D3 and another learned potential proposed poses from 240 starts and 48 further moves. DFT took a few steps in 6 trials, and went on to relax 3. The search was for the whole molecule, and didn't look for its reactions, whose products may lie much lower. Starts were put in contact, so a barrier may lie between the gas and a structure here.", "known_errors": "This sort of face wasn't checked against measurements. On others r²SCAN+rVV10 mostly bound small adsorbates too strongly, with mean errors of 23% for atoms, radicals and CO on bare metals, 31% for other molecules there and 41% on bare conducting compounds. Against the RPA on its own structures, on Cu, Ru, Mo and TiN, r²SCAN+rVV10 bound molecules more strongly by 0.42 eV on average (44%, in 38 cases), and atoms and radicals by 0.45 eV (12%, in 17). rev-vdW-DF2 did so by 21% and 13%. In 70 random cases, two searches that were at least as thorough as this one differed by over 0.05 eV in five (by up to 1.2 eV, or about 50%), and in a sixth only one of them found a minimum with the molecule whole. So a lower structure is missed in a few per cent or more. In 25 cases, 1.3 to 2 times the area moved the energy by 0.02 eV on average (1%), and 0.19 at most. On ten metallic faces two more held layers moved CO's and O's energies by 0.06 eV on average (2%), and by 0.13 at most.", "notes": ["This four-layer slab takes a slight (2×1) distortion, which is calculated and not a measured one.", "The energies here count from a higher, metastable form."], "adsorption_energy_eV": {"r²SCAN+rVV10": -1.29, "rev-vdW-DF2": -1.23, "vdW-DF2": null, "optB88-vdW": null}, "why_null": {"vdW-DF2": "The slab doesn't keep its form in that functional, where atoms of the clean one moved by up to 1.0 Å.", "optB88-vdW": "The slab doesn't keep its form in that functional, where atoms of the clean one moved by up to 1.2 Å."}, "agreement": "The 2 functionals agree on the sign. They span 0.06 eV, or 5% of r²SCAN+rVV10's value.", "log10_of_the_desorption_rate_per_s": {"about": "Only an estimate, which takes the binding energy for the barrier. Its prefactor of 1e16 per second is assumed, and could be off by two or three powers of ten. Each 0.1 eV of error in the energy is about another, and r²SCAN+rVV10 mostly binds too strongly, so the true rate is probably higher, and may lie outside the range. A reaction may come first.", "150 °C": {"r²SCAN+rVV10": 1, "range_over_the_functionals": [1, 1]}, "300 °C": {"r²SCAN+rVV10": 5, "range_over_the_functionals": [5, 5]}}, "in_r²SCAN+rVV10": {"geometry": {"about": "A bond here is a distance within 0.4 Å of the sum of two covalent radii, or 0.3 Å with H.", "binding": "Its N is bonded to 1 Ti of the surface.", "bonds_to_the_surface": {"adsorbate N (which had bonds to 3 C) to surface Ti": {"ang": [2.4], "bond_index_ICOBI": [0.29]}}, "height_of_its_lowest_N_over_the_outermost_Si_and_Ti_ang": 2.57, "its_most_changed_bonds_free_and_adsorbed_ang": {"C–N": [[1.449, 1.479], [1.45, 1.479], [1.449, 1.478]]}, "angles_free_and_adsorbed_deg": {"at its bonded N": [[110.8, 110.8, 110.8], [107.1, 107.2, 107.3]]}, "largest_move_in_the_slab_but_for_H_ang": {"Ti": 0.2}, "shortest_distance_to_its_periodic_images_ang": 8.38}, "parts_of_the_energy_eV": {"straining_the_slab": 0.15, "straining_the_adsorbate": 0.07, "joining_the_two_in_those_shapes": -1.51}, "rVV10's_term_within_the_whole_eV": -0.35, "bader_charges_e": {"net_on_the_adsorbate's_atoms": -0.03, "at_its_closest_bonds_before_and_after": {"adsorbate N (which had bonds to 3 C)": [-1.03, -1.08], "surface Ti": [1.23, 1.35]}}, "dipole_of_the_free_adsorbate_debye": 0.49, "work_function_clean_and_covered_eV": [3.84, 3.27], "d_band_centre_of_the_clean_site_from_the_fermi_level_eV": {"Ti": 0.97}, "other_relaxed_structures": [{"binding": "Its N is near enough to the surface's Si for a long or partial bond.", "closest_bonds": ["adsorbate N (which had bonds to 3 C) to surface Si, 2.36 Å"], "energy_from_the_same_zero_eV": -0.81}], "structure": {"about": "In Å, from the slab's nearest atom, with z along the outward normal.", "cell_ang": [[12.547, 0.0, 0.0], [-1.763, 12.492, 0.0], [0.0, 0.0, 27.0]], "adsorbate": ["C 1.07 -0.68 2.98", "N -0.13 -0.06 2.40", "C -1.30 -0.84 2.87", "C -0.25 1.30 2.97", "H 1.18 -1.70 2.61", "H 1.95 -0.11 2.69", "H 0.99 -0.70 4.08", "H -2.22 -0.40 2.49", "H -1.33 -0.83 3.97", "H -1.22 -1.87 2.52", "H 0.61 1.89 2.68", "H -0.29 1.23 4.07", "H -1.15 1.78 2.61"], "nearest_atoms_of_the_slab": ["Ti 0.00 0.00 0.00", "Si -1.72 -2.39 -0.24", "Si -0.86 2.69 -0.14", "Si 0.83 -2.47 -0.20", "Si -2.72 0.70 -0.22", "Si 2.78 -0.47 -0.17", "Si 1.89 1.93 -0.13", "Ti -4.37 -1.67 -0.22", "Ti 3.53 -3.13 -0.20", "Ti -3.61 3.12 -0.21"]}}, "as_the_other_functionals_relaxed_it": {"rev-vdW-DF2": {"lattice_longer_by_percent": 0.6, "bond_from_its_N_to_Ti_ang": 2.41}}, "orbital_levels_from_the_vacuum_eV": {"about": "An empty level within 1.2 eV of the vacuum is left out.", "r²SCAN+rVV10": {"free_adsorbate": {"highest_filled": -5.11}}}, "runs_below": "They are those on the slab with its adsorbate, and any that ran out of memory. The references' had like inputs, and are left out with their warnings. The first steps were stopped after six on purpose, which the DFT code can call a failure.", "run_times": ["relaxations with a learned potential, and not DFT (109 atoms): 23 s on one shared H100.", "search for poses with the learned potential PET-MAD-S 1.6.0 and D3 (109 atoms): 1,418 s on 16 vCPUs (AMD EPYC).", "r²SCAN+rVV10 first steps from several poses in the DFT code, 2 runs (109 atoms): 372 to 815 s each on 8 vCPUs (AMD EPYC).", "r²SCAN+rVV10 relaxation, 3 runs (109 atoms): 148 to 1,453 s each on 8 vCPUs (Intel Xeon).", "r²SCAN+rVV10 single point, 4 runs (109 atoms): 225 to 765 s each on 16 vCPUs (AMD EPYC, Intel Xeon).", "rev-vdW-DF2 relaxation (109 atoms): 684 s on 8 vCPUs (Intel Xeon).", "rev-vdW-DF2 single point (109 atoms): 91 s on 16 vCPUs (Intel Xeon).", "vdW-DF2 relaxation (109 atoms): 2,909 s on 8 vCPUs (Intel Xeon).", "vdW-DF2 single point (109 atoms): 79 s on 16 vCPUs (AMD EPYC).", "optB88-vdW relaxation (109 atoms): 1,547 s on 8 vCPUs (Intel Xeon).", "optB88-vdW single point (109 atoms): 200 s on 16 vCPUs (Intel Xeon)."]}